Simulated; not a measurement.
{"formula": "ZrCoZn5", "space_group": "P4/mmm", "property": "relaxed structure and formation energy", "method": {"name": "r²SCAN", "program": "dft", "known_error": "On magnetic metals in our tests, it missed measured formation enthalpies by 0.08 eV per atom and volumes by 2% on average. Its competing phases and elements may have used any of our builds. Put on one zero, their energies agreed within 0.13 meV per atom in nine of ten, but about one magnetic run in fifty ended in another state."}, "notes": ["A learned potential took the relaxation's first steps, and DFT finished it. No distortion of lower symmetry was looked for, except any that an order of spins or orbitals brings, so the crystal may be unstable against one.", "The hull is built from a list of measured and predicted phases of these elements, in the same method. Most of those were relaxed by a learned potential and then loosely by DFT, which in a few left the potential's cell as it was.", "In our tests the cohesive energies of 22 transition metals missed by 0.4 eV per atom on average, and a compound carries its elements' errors in proportion.", "The states at the Fermi level are averaged over about 0.1 eV.", "A label such as Zn1 counts that element's sites, in the structure's order.", "The formation energy is relative to ω-Zr (lower in r²SCAN than its usual form), ferromagnetic fcc Co (lower in r²SCAN than its usual form) and hcp Zn.", "Our list of phases has no other structure of this formula, so none was compared.", "r²SCAN puts the magnetic metals Cr, Fe and Co too low in energy beside many of their compounds, so one that has been made can seem unstable, most of all where that element is among its competing phases. In our tests, the formation energies of CoSb, Co₂P, Zr₂Co, HfCo₂, FeGe, FeSi and Cr₃Si lay about 0.1 to 0.2 eV per atom above measured ones, but those of Pt's alloys with Cr or Fe (CrPt₃, FePt, FePt₃ and Fe₃Pt) lay about as far below.", "r²SCAN can give a metal moments that are too large, or that the real one lacks, and can choose the wrong order."], "structure": {"cell": {"a": 4.164, "c": 6.379}, "sites": [["Zr", "1a", 0, 0, 0], ["Co", "1b", 0, 0, 0.5], ["Zn", "1c", 0.5, 0.5, 0], ["Zn", "4i", 0, 0.5, 0.2965]], "relaxed_in": "r²SCAN", "before_relaxation": {"source": "a calculated one from the Alexandria database", "space_group": "P4/mmm", "cell": {"a": 4.197, "c": 6.404}, "sites": [["Zr", "1a", 0, 0, 0], ["Co", "1b", 0, 0, 0.5], ["Zn", "1c", 0.5, 0.5, 0], ["Zn", "4i", 0, 0.5, 0.2995]]}}, "values": {"formation_energy_eV_per_atom": -0.129, "energy_above_hull_meV_per_atom": 98, "cohesive_energy_eV_per_atom": 2.67, "band_gap_eV": 0.0, "states_at_fermi_level_per_eV_per_atom": 0.29, "unenhanced_sommerfeld_coefficient_mJ_per_K2_per_mol_of_atoms": 0.7, "density_g_per_cm3": 7.16, "volume_Å3_per_atom": 15.8, "magnetic_order": "antiferromagnetic", "kind_of_order_is_decided_in_this_method": true, "net_moment_μB_per_formula_unit": 0.0, "dimensions_of_bonding": 3, "is_polar": false, "nearest_neighbours_Å": {"Co–Zn": 2.45, "Zn–Zn": 2.6, "Zr–Zn": 2.81}, "neighbours": {"Zr": "12 Zn (8 at 2.81 and 4 at 2.94 Å) and 2 Co at 3.19 Å", "Co": "8 Zn at 2.45 Å and 2 Zr at 3.19 Å", "Zn1": "8 Zn at 2.81 Å and 4 Zr at 2.94 Å [cuboctahedron]", "Zn2": "2 Co at 2.45 Å, 7 Zn (1 at 2.60, 2 at 2.81 and 4 at 2.94 Å) and 2 Zr at 2.81 Å"}, "lowest_mixture_of_other_formulas": [{"formula": "ZrCo2Zn20", "space_group": "Fd-3m", "share_of_atoms": 0.492, "formation_energy_eV_per_atom": -0.161, "structure_is_from": "the Materials Project"}, {"formula": "ZrZn3", "space_group": "P6_3/mmc", "share_of_atoms": 0.381, "formation_energy_eV_per_atom": -0.322, "structure_is_from": "the Materials Project"}, {"formula": "Zr6Co23", "space_group": "Fm-3m", "share_of_atoms": 0.126, "formation_energy_eV_per_atom": -0.195, "structure_is_from": "the Materials Project"}], "energy_above_that_mixture_meV_per_atom": 98}, "notes_on_the_results": {"notes": ["It has no gap, as the valence and conduction bands overlap, by at least 0.32 eV."]}, "run_times": {"relaxation_and_ground_state": ["The learned potential PET-OMat, first guess at the structure, which DFT may not use (7 atoms): 14 s on 4 vCPUs (Intel Xeon).", "r²SCAN single point, 20 runs: from 9 s (7 atoms, 294 k-points, light settings) to 42 s (7 atoms, 810 k-points, spin-polarised) on 4 vCPUs (Intel Xeon), summing to 8.7 min.", "r²SCAN single point (14 atoms, 392 k-points, spin-polarised): 14 s on 16 vCPUs (Intel Xeon).", "r²SCAN relaxation, 7 runs (spin-polarised): from 8 s (7 atoms, 384 k-points, 5 steps) to 22 s (14 atoms, 192 k-points, 6 steps) on 16 vCPUs, summing to 1.7 min.", "r²SCAN single point with band energies, 4 runs (14 atoms, 392 k-points, spin-polarised): from 25 s (bands at 38 k-points) to 61 s (bands at 335 k-points) on 16 vCPUs (Intel Xeon), summing to 2.7 min.", "Together these used 1.8 vCPU-hours."]}}